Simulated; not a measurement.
{"formula": "Al2MoO4(SeO3)2", "space_group": "Pnma", "property": "electric field gradients and quadrupole couplings", "method": {"name": "r²SCAN", "program": "dft", "known_error": "In our tests on 74 crystals, 83 quadrupole couplings of various elements lay typically 10% from the measured ones, and within 25% four times in five, though small ones can be far off."}, "notes": ["The gradients are for atoms at rest. Vzz is the tensor's principal value of largest size. A coupling is the size of eQVzz/h, for the isotope's tabulated quadrupole moment Q (Stone, IAEA, INDC(NDS)-0833, 2021). A site's number counts its element's sites in the structure's order.", "The remaining notes are on the crystal's structure and ground state.", "In a wide-gap oxide of Ti, V, Nb, Ta, Mo or W, the gap in r²SCAN is typically 0 to 15% below the measured edge of absorption, by our tests."], "values": {"sites": {"Al": {"Vzz_1e21_V_per_m2": 1.01, "asymmetry": 0.6, "Vzz_axis": "at 84° to its shortest bond (to O)", "isotope": "27Al", "quadrupole_coupling_size_MHz": 3.59, "highest_NQR_line_MHz": 1.01}, "Mo": {"Vzz_1e21_V_per_m2": -9.79, "asymmetry": 0.7, "isotope": "95Mo", "quadrupole_coupling_size_MHz": 5.21, "highest_NQR_line_MHz": 1.45}, "Se1": {"Vzz_1e21_V_per_m2": -39.9, "asymmetry": 0.06}, "Se2": {"Vzz_1e21_V_per_m2": -37.7, "asymmetry": 0.11}, "O1": {"Vzz_1e21_V_per_m2": 13.4, "asymmetry": 0.55, "isotope": "17O", "quadrupole_coupling_size_MHz": 8.3, "highest_NQR_line_MHz": 2.37}, "O2": {"Vzz_1e21_V_per_m2": -4.9, "asymmetry": 0.79, "isotope": "17O", "quadrupole_coupling_size_MHz": 3.03, "highest_NQR_line_MHz": 0.831}, "O3": {"Vzz_1e21_V_per_m2": 13.6, "asymmetry": 0.75, "isotope": "17O", "quadrupole_coupling_size_MHz": 8.41, "highest_NQR_line_MHz": 2.32}, "O4": {"Vzz_1e21_V_per_m2": -5.92, "asymmetry": 0.71, "isotope": "17O", "quadrupole_coupling_size_MHz": 3.66, "highest_NQR_line_MHz": 1.02}, "O5": {"Vzz_1e21_V_per_m2": 4.0, "asymmetry": 0.49, "isotope": "17O", "quadrupole_coupling_size_MHz": 2.48, "highest_NQR_line_MHz": 0.712}, "O6": {"Vzz_1e21_V_per_m2": 13.9, "asymmetry": 0.08, "isotope": "17O", "quadrupole_coupling_size_MHz": 8.57, "highest_NQR_line_MHz": 2.57}, "O7": {"Vzz_1e21_V_per_m2": 14.4, "asymmetry": 0.49, "isotope": "17O", "quadrupole_coupling_size_MHz": 8.94, "highest_NQR_line_MHz": 2.57}}}, "structure": {"cell": {"a": 8.691, "b": 5.835, "c": 14.863}, "sites": [["Al", "8d", 0.0089, 0.0062, 0.1493], ["Mo", "4c", 0.3358, 0.25, 0.1638], ["Se", "4c", 0.2768, 0.25, 0.4904], ["Se", "4c", 0.3042, 0.25, 0.8091], ["O", "4c", 0.1012, 0.25, 0.7986], ["O", "4c", 0.1314, 0.25, 0.1097], ["O", "4c", 0.3999, 0.25, 0.5852], ["O", "4c", 0.4173, 0.25, 0.2816], ["O", "8d", 0.0797, 0.5199, 0.6141], ["O", "8d", 0.1491, 0.5244, 0.9347], ["O", "8d", 0.1632, 0.5239, 0.2393]], "relaxed_in": "r²SCAN", "starting_structure": "a guess, made by putting other elements into another crystal's structure, and relaxing or resizing it with learned potentials"}, "ground_state": {"method": "r²SCAN", "program": "dft", "energy_above_hull_meV_per_atom": 0, "magnetic_order": "none"}, "notes_on_the_results": {"notes": ["By Löwdin's projections, Al's p orbital along the axis of Vzz holds 0.42 electrons, and the two across it 0.43 each on average. These counts move charge from anions to cations, so they compare only between sites with like neighbours, and to about 0.03 electron. In our tests an imbalance of under 0.2 electron followed the gradient poorly."]}, "run_times": {"this_property": ["r²SCAN single point with electric field gradients (60 atoms, 60 k-points): 25 s on 16 vCPUs (AMD EPYC).", "r²SCAN single point (60 atoms, 60 k-points): 45 s on 16 vCPUs (AMD EPYC).", "Together these used 19 vCPU-minutes."]}}